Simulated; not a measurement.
{"material": "amorphous SiO₂/largely crystalline HfO₂ with an oxide layer of 75% Ge and 25% Ta", "family": "dipole layers between amorphous silica and largely crystalline hafnia", "design": {"dopant": "Ta", "codopant": "Ge", "share": 75}, "added_cations_1e14_per_cm2": {"Ge": 5.44, "Ta": 1.81}, "method": "Learned potentials made this structure. NEP89 quenched the two films, and PET-MAD relaxed them, and then, with every mass set to 25 u, melted the middle of the stack at 5000 K, held it at 3200 K for 4.5 ps, cooled it to 1400 K in 9 ps and then to 100 K, and relaxed it. r²SCAN at 500 eV (PAW, Γ point, dipole correction) then relaxed it for up to 12 steps, towards 0.12 eV/Å. Atoms tagged 0 stayed where the potentials put them, and those tagged 2 moved as one body. The undoped stacks' and crystalline oxides' values were calculated beforehand in the DFT code, with the same PAW files. A threshold shift is the vacuum step of a blank, which is the same stack with a layer of HfO₂, less this stack's.", "check_against_measurements": "This method missed its check: for six elements, differences between mean shifts were 0.32 V off, where 0.25 was allowed and predicting no change gives 0.44. That supports a large change's direction, and not its size. The other quantities are unchecked. No measured shift was compared for Ge.", "limits": "There is no silicon channel, gate metal or fixed charge, and the layer was put at the interface by hand. The potentials have no explicit long-range electrostatics. PET-MAD's energies favour large dipoles more than r²SCAN's do, so it probably exaggerates differences between layers. The slab's free faces can set its gap. The melt's height is fixed by an assumed volume for each oxide, which the added thickness mostly repeats.", "note": "This is one small glass. Its step scatters from glass to glass by 0.6 to 1.2 V, depending on the layer, so only the mean of many is a prediction. A state's shares are as the DFT code divides it among the atoms, and another division would give other shares.", "zero_of_the_shifts": "The blank only adds HfO₂ to HfO₂, which should shift nothing, yet its vacuum step lies 0.26 ± 0.05 V from that of the stack with no layer, for an unknown cause. So the zero of these shifts is unsure by about that much, and those from the blank were mostly more negative than the measured ones. This layer's mean shift is negative from the blank and positive from the stack with no layer, so the calculation doesn't show which way it moves a threshold.", "threshold_shift_of_all_cells_V": {"mean": -0.209, "standard_error": 0.072, "cells": 126, "mean_from_the_stack_with_no_layer": 0.06}, "r2SCAN": {"vacuum_step_hafnia_less_silica_eV": 0.002, "slab_gap_eV": 2.524, "highest_filled_state_shares": {"O": 0.95, "Si": 0.0, "Hf": 0.04, "Ge": 0.0, "Ta": 0.0}, "lowest_empty_state_shares": {"O": 0.55, "Si": 0.04, "Hf": 0.02, "Ge": 0.33, "Ta": 0.06}, "threshold_shift_V": -0.978, "largest_force_left_eV_per_angstrom": 0.092, "dopants": {"Ge": {"effective_coordination_number": 4.11, "oxygen_bond_angstrom": 1.774, "share_of_its_oxygens_on_Si": 0.25, "share_of_its_oxygens_on_Hf": 0.5}, "Ta": {"effective_coordination_number": 4.67, "oxygen_bond_angstrom": 1.913, "share_of_its_oxygens_on_Si": 0.2, "share_of_its_oxygens_on_Hf": 0.7}}, "Si_O_Si_bridges": 43, "oxygens_on_one_Si": 10, "O_O_bonds": 0}, "structure_from_the_learned_potentials": {"cell_angstrom": [10.5, 10.5, 30.0], "elements": "O O O O O O Si O Si Si Si O O O O O Si Si Si O O O O O O Si Si Si O O O Si O O O O Si O O O O Si O O O O Si Si O O Si Si O O Si O O O O O Si Si Si Si O O O Si O O O Si O O Hf O O Hf O Hf O O O Hf O Hf O O O O Hf O Hf Hf Hf Hf O O O O O O Hf O O O Hf O Hf O O O O Hf O O Hf Hf O O O Hf O O Hf O Hf O O O Hf Hf O O O Hf Hf O O O O Hf O O Ge O O Ge O O Ge O O Ge O Ta O Ge O O O O O O Ge Ta O O O", "tags": "1011100110110100010100100110001000010111100100001000111100111110010101012111221222212211122121112112112221111211222212122112211221112212211122211111111111111111111111111", "positions_angstrom": [[7.824, 2.799, 9.936], [5.072, 6.774, 6.776], [6.544, 5.37, 9.618], [7.866, 4.702, 11.749], [0.711, 8.421, 12.652], [7.881, 7.636, 6.439], [1.552, 8.604, 6.781], [7.596, 7.103, 13.431], [3.111, 5.948, 9.902], [4.148, 9.952, 6.614], [8.178, 0.302, 12.095], [4.355, 7.021, 10.155], [2.979, 3.093, 6.683], [2.95, 0.168, 13.241], [3.766, 5.393, 8.506], [9.77, 1.144, 8.87], [4.413, 2.364, 6.914], [7.677, 8.061, 12.115], [8.202, 1.289, 9.274], [3.109, 4.669, 10.872], [1.189, 4.68, 8.265], [5.832, 3.13, 6.606], [9.774, 0.075, 12.128], [2.469, 7.542, 7.646], [9.342, 5.638, 5.718], [0.445, 7.022, 13.495], [3.853, 1.064, 12.217], [9.357, 4.074, 6.164], [6.7, 7.83, 8.63], [0.802, 9.751, 7.645], [1.536, 6.472, 9.917], [0.252, 5.694, 9.126], [4.373, 0.968, 6.066], [9.897, 6.681, 8.125], [2.63, 5.498, 6.183], [6.541, 7.533, 11.176], [3.447, 0.871, 9.068], [5.458, 1.01, 12.578], [0.621, 9.705, 10.168], [5.556, 3.464, 11.054], [10.21, 5.928, 12.573], [7.42, 2.819, 6.886], [1.883, 1.278, 8.884], [4.367, 6.901, 14.962], [0.444, 3.66, 6.076], [4.423, 2.023, 8.503], [1.805, 4.212, 6.808], [0.62, 0.262, 8.884], [8.052, 1.511, 13.251], [3.784, 10.035, 8.206], [9.432, 7.019, 6.585], [6.34, 7.835, 7.053], [7.397, 9.544, 12.709], [9.897, 4.896, 10.216], [5.98, 6.899, 9.821], [1.916, 6.623, 13.991], [8.34, 2.939, 5.478], [7.462, 1.465, 7.82], [5.889, 0.426, 15.122], [3.702, 0.621, 10.658], [4.203, 3.958, 11.816], [9.492, 4.727, 11.777], [2.814, 7.126, 15.259], [3.541, 6.37, 7.231], [8.438, 3.956, 7.562], [7.75, 0.35, 10.509], [2.795, 9.296, 5.908], [6.964, 4.058, 10.524], [5.598, 9.187, 6.488], [9.08, 8.19, 11.269], [0.24, 7.899, 6.042], [10.371, 9.191, 11.494], [7.857, 3.112, 22.504], [7.285, 3.845, 17.047], [2.158, 8.144, 17.929], [3.842, 1.354, 20.836], [7.856, 10.113, 22.504], [4.018, 1.358, 23.001], [2.93, 9.976, 18.785], [1.353, 6.607, 24.096], [7.9, 1.36, 24.461], [10.385, 6.609, 22.702], [10.384, 3.109, 22.704], [10.158, 3.156, 20.027], [2.647, 4.858, 24.472], [1.353, 3.107, 24.096], [2.472, 8.709, 15.684], [5.633, 5.569, 18.069], [8.396, 9.699, 18.572], [7.9, 4.86, 24.459], [6.607, 3.107, 24.091], [4.314, 8.489, 20.865], [9.27, 4.858, 22.988], [3.055, 3.206, 20.348], [5.533, 5.3, 14.541], [4.693, 10.236, 19.949], [0.207, 1.358, 24.517], [8.275, 2.824, 19.094], [3.527, 7.043, 18.804], [5.461, 1.357, 24.522], [10.12, 1.465, 17.467], [9.24, 3.151, 15.392], [1.353, 10.107, 24.097], [0.206, 4.859, 24.518], [2.607, 6.611, 22.515], [3.925, 4.932, 20.911], [8.214, 10.219, 20.402], [6.625, 5.104, 20.507], [6.874, 3.118, 20.499], [10.383, 10.107, 22.705], [5.541, 10.098, 18.07], [1.405, 1.979, 19.686], [5.131, 10.108, 22.709], [6.607, 6.607, 24.09], [2.648, 1.361, 24.473], [5.46, 8.357, 24.522], [9.271, 10.089, 16.904], [9.27, 1.358, 22.989], [7.797, 1.201, 16.78], [2.605, 3.112, 22.513], [7.858, 6.612, 22.503], [4.91, 6.62, 20.148], [10.209, 3.964, 17.983], [2.648, 8.36, 24.47], [4.02, 8.357, 22.999], [9.057, 8.375, 20.895], [1.533, 0.786, 18.097], [5.46, 4.858, 24.522], [7.899, 8.359, 24.458], [0.027, 9.939, 15.208], [8.173, 6.611, 20.35], [1.296, 5.21, 18.212], [0.206, 8.356, 24.518], [5.131, 3.108, 22.709], [0.568, 9.582, 17.84], [6.607, 10.106, 24.091], [9.271, 8.358, 22.988], [9.343, 1.347, 20.862], [2.989, 3.862, 18.214], [9.207, 4.734, 20.864], [5.132, 6.607, 22.707], [4.018, 4.857, 23.0], [2.605, 10.114, 22.514], [4.427, 4.423, 15.869], [8.28, 7.453, 15.018], [6.289, 3.368, 14.253], [8.513, 6.298, 18.348], [8.825, 2.783, 17.2], [4.628, 5.092, 12.859], [5.146, 3.136, 19.464], [6.265, 1.696, 13.974], [7.257, 6.156, 15.739], [0.757, 1.588, 14.015], [7.293, 5.561, 17.446], [0.786, 6.991, 18.732], [1.704, 0.062, 14.77], [9.98, 3.354, 12.483], [9.753, 2.417, 13.927], [6.587, 7.696, 19.955], [1.316, 4.436, 20.067], [2.192, 6.384, 16.602], [3.466, 2.639, 12.414], [6.497, 0.822, 20.4], [5.006, 2.053, 17.031], [6.075, 0.684, 16.863], [4.774, 3.801, 17.595], [2.312, 0.985, 16.246], [9.997, 7.165, 14.824], [7.996, 8.88, 15.876]]}, "structure_after_r2SCAN": {"cell_angstrom": [10.5, 10.5, 30.0], "elements": "O O O O O O Si O Si Si Si O O O O O Si Si Si O O O O O O Si Si Si O O O Si O O O O Si O O O O Si O O O O Si Si O O Si Si O O Si O O O O O Si Si Si Si O O O Si O O O Si O O Hf O O Hf O Hf O O O Hf O Hf O O O O Hf O Hf Hf Hf Hf O O O O O O Hf O O O Hf O Hf O O O O Hf O O Hf Hf O O O Hf O O Hf O Hf O O O Hf Hf O O O Hf Hf O O O O Hf O O Ge O O Ge O O Ge O O Ge O Ta O Ge O O O O O O Ge Ta O O O", "tags": "1011100110110100010100100110001000010111100100001000111100111110010101012111221222212211122121112112112221111211222212122112211221112212211122211111111111111111111111111", "positions_angstrom": [[7.851, 2.798, 9.933], [5.072, 6.774, 6.776], [6.607, 5.385, 9.623], [7.939, 4.696, 11.764], [0.842, 8.342, 12.545], [7.881, 7.636, 6.439], [1.552, 8.604, 6.781], [7.688, 7.102, 13.456], [3.129, 5.956, 9.913], [4.148, 9.952, 6.614], [8.264, 0.277, 12.089], [4.383, 7.026, 10.14], [2.979, 3.093, 6.683], [3.173, 0.131, 13.189], [3.766, 5.393, 8.506], [9.77, 1.144, 8.87], [4.413, 2.364, 6.914], [7.729, 8.042, 12.118], [8.202, 1.289, 9.274], [3.15, 4.694, 10.898], [1.189, 4.68, 8.265], [5.832, 3.13, 6.606], [9.85, -0.007, 12.129], [2.469, 7.542, 7.646], [9.342, 5.638, 5.718], [0.613, 6.988, 13.46], [4.007, 1.088, 12.183], [9.357, 4.074, 6.164], [6.7, 7.83, 8.63], [0.802, 9.751, 7.645], [1.549, 6.467, 9.906], [0.252, 5.694, 9.126], [4.373, 0.968, 6.066], [9.897, 6.681, 8.125], [2.63, 5.498, 6.183], [6.575, 7.507, 11.2], [3.447, 0.871, 9.068], [5.612, 1.09, 12.524], [0.645, 9.677, 10.131], [5.595, 3.489, 11.018], [10.344, 5.869, 12.584], [7.42, 2.819, 6.886], [1.883, 1.278, 8.884], [4.624, 6.986, 14.776], [0.444, 3.66, 6.076], [4.423, 2.023, 8.503], [1.805, 4.212, 6.808], [0.62, 0.262, 8.884], [8.202, 1.511, 13.195], [3.784, 10.035, 8.206], [9.432, 7.019, 6.585], [6.34, 7.835, 7.053], [7.462, 9.527, 12.696], [9.908, 4.895, 10.207], [6.009, 6.897, 9.836], [2.093, 6.628, 13.962], [8.34, 2.939, 5.478], [7.462, 1.465, 7.82], [6.202, 0.488, 15.048], [3.776, 0.632, 10.636], [4.265, 3.98, 11.825], [9.574, 4.704, 11.784], [3.083, 7.176, 15.152], [3.541, 6.37, 7.231], [8.438, 3.956, 7.562], [7.809, 0.328, 10.504], [2.795, 9.296, 5.908], [7.018, 4.07, 10.537], [5.598, 9.187, 6.488], [9.13, 8.134, 11.264], [0.24, 7.899, 6.042], [10.434, 9.127, 11.466], [8.405, 3.16, 22.445], [7.685, 3.899, 17.036], [2.567, 8.175, 17.912], [4.327, 1.41, 20.776], [8.404, 10.161, 22.446], [4.566, 1.406, 22.942], [3.345, 10.027, 18.727], [1.901, 6.655, 24.038], [8.449, 1.408, 24.403], [10.933, 6.657, 22.644], [10.932, 3.157, 22.646], [10.618, 3.191, 19.979], [3.196, 4.906, 24.414], [1.901, 3.155, 24.038], [2.774, 8.765, 15.561], [6.068, 5.625, 18.12], [8.819, 9.657, 18.537], [8.448, 4.908, 24.401], [7.156, 3.155, 24.032], [4.83, 8.543, 20.802], [9.818, 4.906, 22.93], [3.528, 3.257, 20.3], [5.843, 5.42, 14.419], [5.137, 10.29, 19.886], [0.755, 1.406, 24.458], [8.708, 2.871, 19.071], [3.968, 7.112, 18.764], [6.009, 1.405, 24.464], [10.491, 1.487, 17.467], [9.574, 3.149, 15.363], [1.902, 10.155, 24.038], [0.754, 4.907, 24.46], [3.155, 6.659, 22.456], [4.438, 4.96, 20.845], [8.687, 10.258, 20.359], [7.135, 5.128, 20.496], [7.31, 3.175, 20.493], [10.931, 10.155, 22.647], [5.93, 10.15, 17.987], [1.868, 2.027, 19.624], [5.679, 10.156, 22.651], [7.155, 6.654, 24.031], [3.196, 1.409, 24.415], [6.008, 8.404, 24.463], [9.639, 10.125, 16.887], [9.819, 1.406, 22.93], [8.176, 1.232, 16.755], [3.154, 3.16, 22.455], [8.406, 6.66, 22.445], [5.392, 6.667, 20.09], [10.643, 3.996, 17.923], [3.196, 8.408, 24.412], [4.568, 8.405, 22.941], [9.569, 8.423, 20.838], [1.938, 0.81, 18.061], [6.008, 4.905, 24.463], [8.448, 8.407, 24.4], [0.318, 9.927, 15.142], [8.694, 6.668, 20.3], [1.726, 5.235, 18.172], [0.754, 8.404, 24.46], [5.68, 3.156, 22.651], [0.976, 9.612, 17.774], [7.156, 10.154, 24.032], [9.819, 8.406, 22.93], [9.838, 1.375, 20.792], [3.437, 3.923, 18.15], [9.733, 4.799, 20.802], [5.68, 6.655, 22.649], [4.566, 4.905, 22.942], [3.154, 10.162, 22.456], [4.894, 4.607, 15.881], [8.473, 7.534, 15.011], [6.539, 3.453, 14.147], [8.977, 6.334, 18.271], [9.21, 2.817, 17.204], [4.734, 5.088, 12.862], [5.619, 3.162, 19.396], [6.467, 1.778, 13.905], [7.519, 6.228, 15.76], [1.0, 1.559, 13.892], [7.699, 5.612, 17.443], [1.22, 7.015, 18.712], [1.995, 0.062, 14.75], [10.089, 3.309, 12.41], [10.01, 2.397, 13.889], [7.087, 7.702, 19.889], [1.786, 4.471, 20.012], [2.571, 6.454, 16.543], [3.556, 2.641, 12.4], [6.96, 0.813, 20.336], [5.419, 2.136, 16.925], [6.455, 0.734, 16.781], [5.228, 3.865, 17.564], [2.618, 1.054, 16.17], [10.167, 7.187, 14.772], [8.27, 8.995, 15.824]]}, "run_times": ["melt and quench of 2 cells with the learned potential PET-MAD, 64 runs (169 atoms): 2,138 to 6,758 s each on 4 vCPUs (AMD EPYC, Intel Xeon).", "r²SCAN relaxation, 127 runs (169 atoms): 109 to 902 s each on 16 vCPUs (AMD EPYC, Intel Xeon).", "HSE06 single point, 4 runs (169 atoms): 449 to 876 s each on 16 vCPUs (AMD EPYC, Intel Xeon)."]}